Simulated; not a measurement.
{"material": "NiHg4", "space_group": "Im-3m (229)", "method": "Plane-wave PAW DFT in our DFT code, on a perfect, fully ordered crystal, which may really be disordered, or stable only at another pressure or temperature. The main method, r²SCAN, relaxed it at 0 K within its space group, and searched its primitive cell for a lower electronic or magnetic state. Its Fermi surface is in r²SCAN, PBEsol, LAK (the meta-GGA of Lebeda, Aschebrock and Kümmel), HSE06 and r²SCAN with spin–orbit coupling, all from that structure and any moments, with no further search. Spin–orbit coupling is left out unless it's named. The interpolated bands were cut into sheets at a row of energies, for a thermal mean at 295 K, and Chambers's formula was summed over the electrons' semiclassical orbits on them, without magnetic breakdown. Except in any section on phonons, the scattering isn't calculated. Every state is assumed to have either the same mean free path λ or the same relaxation time, whose size then cancels from the weak-field Hall coefficient.", "definitions": "The Hall tensor R is that of E = (R B) × J, and is negative for electrons. Its mean is a third of its trace. The Hall density is 1/|eR|, from that mean, and counts the carriers only for a single round pocket. ρλ is the resistivity times an equal path, and its mean is that of the mean conductivity. The Hall mobility is the size of the mean R over the mean resistivity, so in an anisotropic metal it mixes directions. It's left out where the anisotropy is extreme, or puts it above the mobility for every choice of axes. The ballistic conductance is per area of the named plane. x lies along a, y in the plane of a and b, and z at right angles to both.", "tests": "Our tests, as shares of a Hall tensor's largest component (or of 0.5e-10 m³/C, if that is more), for assumed scattering: in the main method, finer meshes and sheets moved about 4,000 metals' tensors at 0 K by a median 0.3%, about one in 100 by over 10%, and the worst by 56%. Our own sum over the triangles stands in for the orbits where the usual sheets failed, where ρλ differs over tenfold between directions, or where the tensors at 0 and 295 K lie very far apart. In PBEsol, VASP with BoltzTraP2 repeated 131 cells of up to 8 atoms within a median 2.5% for equal paths and 5% for equal times, though a tenth were over about 20% off, and the worst 73%. The finer settings moved the mean transverse magnetoresistance at 100 T nm by a median 0.3% of itself and up to 20%, where it's over 0.001%. HSE06's k-mesh is twice as coarse as the others', and neither it nor the phonons' meshes were tested.", "lab_check": "Our Hall coefficients missed their lab check, which was fixed beforehand for equal paths. In 15 nonmagnetic compounds at room temperature, two of them silicides and none an aluminide, the main method's differed from the measured ones by a median 59%, with one sign wrong, and 5 of 14 elements' signs were wrong too. For equal times the compounds' differed by 57%, with no sign wrong. With the phonons' own scattering they differed by 39%, with no sign wrong, in the 14 that gave a value. Most of the measurements are of films or were read off figures, and three doubtful ones were left out. Other studies of three of our worst misses, which we looked for only afterwards, differ from those used by up to tenfold and lie nearer to ours, so these figures may overstate our errors up to twofold.", "with_the_phonons'_scattering": "Its phonons weren't calculated, so its stability is unchecked too.", "Hall_coefficient_at_295_K_for_assumed_scattering_1e-10_m3_C": {"r²SCAN": {"equal_mean_free_paths": 7.04, "equal_relaxation_times": 5.36}, "PBEsol": {"equal_mean_free_paths": 6.68, "equal_relaxation_times": 5.03}, "LAK": {"equal_mean_free_paths": 7.54, "equal_relaxation_times": 6.43}, "HSE06": {"equal_mean_free_paths": 4.06, "equal_relaxation_times": -0.032}, "r²SCAN with spin–orbit coupling": {"equal_mean_free_paths": 6.79, "equal_relaxation_times": 4.77}}, "its_mean_for_equal_paths": {"sign": "All 5 methods with a value have it positive, though they share that assumption.", "range_across_methods_1e-10_m3_C": 3.48, "as_percent_of_their_mean_size": 54.0}, "from_that_mean": {"r²SCAN": {"sign": "as of holes", "Hall_density_1e22_per_cm3": 0.887, "Hall_density_per_atom": 0.199, "Hall_mobility_for_each_nm_of_path_cm2_V_s": 2.84}, "PBEsol": {"sign": "as of holes", "Hall_density_1e22_per_cm3": 0.935, "Hall_density_per_atom": 0.21, "Hall_mobility_for_each_nm_of_path_cm2_V_s": 2.7}, "LAK": {"sign": "as of holes", "Hall_density_1e22_per_cm3": 0.828, "Hall_density_per_atom": 0.186, "Hall_mobility_for_each_nm_of_path_cm2_V_s": 3.01}, "HSE06": {"sign": "as of holes", "Hall_density_1e22_per_cm3": 1.54, "Hall_density_per_atom": 0.345, "Hall_mobility_for_each_nm_of_path_cm2_V_s": 1.78}, "r²SCAN with spin–orbit coupling": {"sign": "as of holes", "Hall_density_1e22_per_cm3": 0.919, "Hall_density_per_atom": 0.206, "Hall_mobility_for_each_nm_of_path_cm2_V_s": 2.58}}, "by_band_in_r²SCAN_for_equal_paths": {"about": "The bands near the Fermi level, upwards in energy, but for those with next to no part. Two that a screw axis sticks together on a face of the zone count as one.", "bands": [{"percent_of_the_conductivity": 0.3, "part_of_the_mean_Hall_coefficient_1e-10_m3_C": 0.281}, {"percent_of_the_conductivity": 0.7, "part_of_the_mean_Hall_coefficient_1e-10_m3_C": 0.598}, {"percent_of_the_conductivity": 66.1, "part_of_the_mean_Hall_coefficient_1e-10_m3_C": 11.0}, {"percent_of_the_conductivity": 25.2, "part_of_the_mean_Hall_coefficient_1e-10_m3_C": -3.29}, {"percent_of_the_conductivity": 7.6, "part_of_the_mean_Hall_coefficient_1e-10_m3_C": -1.53}]}, "magnetoresistance": {"about": "The rise of the resistivity in a field, in % and to no finer than 0.001, for equal paths. It depends only on the field times the path. A mean is over fields and currents along x, y and z. These values have no lab check.", "transverse_mean": {"r²SCAN": {"100 T nm": 2.1, "1000 T nm": 89.0}, "PBEsol": {"100 T nm": 2.1, "1000 T nm": 89.0}, "LAK": {"100 T nm": 2.1, "1000 T nm": 91.0}, "HSE06": {"100 T nm": 1.9, "1000 T nm": 79.0}, "r²SCAN with spin–orbit coupling": {"100 T nm": 1.7, "1000 T nm": 85.0}}, "longitudinal_mean": {"r²SCAN": {"100 T nm": 1.2, "1000 T nm": 20.0}, "PBEsol": {"100 T nm": 1.2, "1000 T nm": 20.0}, "LAK": {"100 T nm": 1.1, "1000 T nm": 19.0}, "HSE06": {"100 T nm": 1.2, "1000 T nm": 21.0}, "r²SCAN with spin–orbit coupling": {"100 T nm": 1.0, "1000 T nm": 21.0}}}, "Fermi_surface": {"r²SCAN": {"rho_lambda_1e-16_ohm_m2": 24.8, "mean_speed_1e5_m_s": 7.0, "ballistic_conductance_1e15_S_m2": {"(001)": 0.28, "(110)": 0.297, "(111)": 0.315}}, "PBEsol": {"rho_lambda_1e-16_ohm_m2": 24.7, "mean_speed_1e5_m_s": 6.61, "ballistic_conductance_1e15_S_m2": {"(001)": 0.281, "(110)": 0.299, "(111)": 0.316}}, "LAK": {"rho_lambda_1e-16_ohm_m2": 25.1, "mean_speed_1e5_m_s": 7.23, "ballistic_conductance_1e15_S_m2": {"(001)": 0.276, "(110)": 0.294, "(111)": 0.312}}, "HSE06": {"rho_lambda_1e-16_ohm_m2": 22.8, "mean_speed_1e5_m_s": 8.69, "ballistic_conductance_1e15_S_m2": {"(001)": 0.305, "(110)": 0.325, "(111)": 0.341}}, "r²SCAN with spin–orbit coupling": {"rho_lambda_1e-16_ohm_m2": 26.3, "mean_speed_1e5_m_s": 6.82, "ballistic_conductance_1e15_S_m2": {"(001)": 0.265, "(110)": 0.28, "(111)": 0.296}}}, "at_0_K": {"Hall_coefficient_1e-10_m3_C": {"r²SCAN": {"equal_mean_free_paths": 6.58, "equal_relaxation_times": 5.34}}, "largest_change_of_a_component_with_finer_meshes_and_sheets_in_r²SCAN": {"equal_mean_free_paths": {"1e-10_m3_C": 0.013, "percent_of_the_largest_component": 0.2}, "equal_relaxation_times": {"1e-10_m3_C": 0.021, "percent_of_the_largest_component": 0.4}}}, "copper_calculated_likewise": {"Hall_coefficient_at_295_K_1e-10_m3_C": {"with_the_phonons'_scattering": {"r²SCAN": -0.399, "PBEsol": -0.389, "RPBE": -0.477}, "equal_mean_free_paths": {"r²SCAN": -0.357, "PBEsol": -0.358, "LAK": -0.35, "HSE06": -0.375}, "equal_relaxation_times": {"r²SCAN": -0.452, "PBEsol": -0.453, "LAK": -0.444, "HSE06": -0.472}}, "transverse_magnetoresistance_at_100_T_nm_percent": {"r²SCAN": 0.027, "PBEsol": 0.027, "LAK": 0.027, "HSE06": 0.028}}, "structure_in_r²SCAN": {"conventional_cell": {"lengths_A": [6.0768, 6.0768, 6.0768], "angles_deg": [90.0, 90.0, 90.0]}, "primitive_vectors_A": [[-3.0384, 3.0384, 3.0384], [3.0384, -3.0384, 3.0384], [3.0384, 3.0384, -3.0384]], "fractional_sites": [["Ni", 0.0, 0.0, 0.0], ["Hg", 0.5, 0.5, 0.5], ["Hg", 0.0, 0.0, 0.5], ["Hg", 0.0, 0.5, 0.0], ["Hg", 0.5, 0.0, 0.0]]}, "run_times": ["r²SCAN relaxation of the crystal, with a search for lower electronic states, in our DFT code (5 atoms): 38 s on 32 vCPUs (AMD EPYC).", "r²SCAN Fermi sheets at 295 K, with their orbits in a magnetic field, in our DFT code (5 atoms): 350 s on 16 vCPUs (Intel Xeon).", "r²SCAN Fermi sheets at 0 K, with their orbits in a magnetic field, in our DFT code, 2 runs (5 atoms): 29 to 37 s each on 16 vCPUs (AMD EPYC, Intel Xeon).", "PBEsol Fermi sheets at 295 K, with their orbits in a magnetic field, in our DFT code (5 atoms): 109 s on 16 vCPUs (AMD EPYC).", "LAK Fermi sheets at 295 K, with their orbits in a magnetic field, in our DFT code (5 atoms): 126 s on 16 vCPUs (Intel Xeon).", "HSE06 Fermi sheets at 295 K, with their orbits in a magnetic field, in our DFT code (5 atoms): 270 s on 16 vCPUs (Intel Xeon).", "r²SCAN with spin–orbit coupling Fermi sheets at 295 K, with their orbits in a magnetic field, in our DFT code (5 atoms): 172 s on 16 vCPUs (Intel Xeon)."]}